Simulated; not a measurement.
{"material": "amorphous Hf₃₇Al₃₆Zr₂₇ oxide", "family": "amorphous high-κ oxides", "design": {"base": "Zr", "second": "Hf", "second_percent": 37, "third": "Al", "third_percent": 36, "fourth": null, "fourth_percent": 0, "nitrogen": 0}, "nominal_atomic_percent": {"Al": 12.77, "Hf": 13.12, "O": 64.54, "Zr": 9.57}, "method": "One cell of this glass, which learned potentials quenched from the melt and DFT then relaxed. One cell's values scatter about the glass's. Springs kept the hot anions from pairing. So fast a quench leaves more disorder than a real glass has, and the composition may really crystallise or unmix. VASP then calculated the cells in r²SCAN+rVV10 at one k-point, without spin. A cell counts as relaxed if no force is over 0.15 eV/Å. A learned potential proposes how the ions follow a strain or a field, and directions in which it slides are pinned. That can leave one cell's modulus a fifth too high. The moduli are Voigt's averages, an upper bound. Neighbours are counted within 1.32 times the cation's usual distance to its three nearest anions, and their means are over the cations. The mean bond length averages each kind of bond's median. The formation energy is from the elements' crystals and molecules, whose runs had their own cutoff and k-meshes, with no correction. The electrons' responses are plain r²SCAN's. The spectrum is of independent electrons on a finer mesh, with the empty bands raised by HSE06's shift. Tauc's line is fitted where α is 30,000 to 200,000 per cm, and no gap is given where it ends well below the cells' lowest transitions. The index is at 633 nm, from ε∞ in a finite field, with that spectrum's dispersion.", "check_against_measurements": {"summary": "Against measurements on dense films and bulk glasses of oxides and oxynitrides, this method's mean error, and its root-mean-square error in a change, were: density 1% low and 5% (45 cases); Young's modulus 18% low and 21% (29 cases); index 1% high and 3% (34 cases); dielectric constant κ 3% low and 37% (76 cases); Tauc gap 13% low and 23% (31 cases, and 1 with no value). Over amorphous materials of all sorts, they were 1% high and 2% for 50 bond lengths, and 1% high and 13% for 53 coordination numbers. No formation energy or thermal conductivity was compared.", "properties": {"density": {"bar": "met", "least_change_taken_as_resolved": "12%"}, "Young's modulus": {"bar": "missed, with an error in a change of 21% (23% among films), against a bar of 11% and 64% for predicting no change", "least_change_taken_as_resolved": "26%"}, "refractive index": {"bar": "missed, with an error in a change of 4.1% among films, against a bar of 3.5% and 19% for predicting no change", "least_change_taken_as_resolved": "7%"}, "dielectric constant κ": {"bar": "missed, with an error in a change of 37% (45% among films), against a bar of 15% and 90% for predicting no change", "least_change_taken_as_resolved": "57%"}, "Tauc gap": {"bar": "missed, with an error in a change of 23%, against a bar of 9% and 39% for predicting no change", "least_change_taken_as_resolved": "26%"}, "mean bond length": {"bar": "missed, with an error in a change of 2.7% among films, against a bar of 2% and 22% for predicting no change", "least_change_taken_as_resolved": "4%"}, "mean coordination number": {"bar": "missed, with an error in a change of 13% (15% among films), against a bar of 10% and 69% for predicting no change", "least_change_taken_as_resolved": "17%"}}}, "atoms_in_the_cell": {"Al": 12, "Hf": 13, "O": 64, "Zr": 10}, "density_g_per_cm3": 6.578, "youngs_modulus_gpa": 117.674, "mean_coordination": 5.914, "mean_bond_length_angstrom": 2.044, "formation_energy_ev_per_atom": -3.546, "static_dielectric_constant": 18.494, "refractive_index": 2.017, "tauc_gap_ev": 5.492, "bulk_modulus_gpa": 102.261, "shear_modulus_gpa": 44.975, "electronic_dielectric_constant": 3.958, "hse06_gap_between_levels_at_gamma_ev": 5.27, "failures": [], "structure_from_the_learned_potential": {"cubic_cell_side_angstrom": 10.515, "positions_angstrom": {"Al": [[2.458, 4.524, 2.927], [6.379, 5.391, 9.592], [9.432, 4.414, 7.395], [3.247, 3.461, 0.271], [0.918, 9.377, 1.309], [5.563, 3.445, 2.259], [5.247, 9.341, 2.408], [4.104, 5.824, 4.909], [3.518, 8.899, 10.017], [3.022, 0.607, 2.818], [7.206, 6.407, 2.884], [4.505, 10.13, 7.651]], "Hf": [[6.943, 4.216, 4.786], [8.382, 10.079, 10.379], [1.763, 5.752, 9.716], [10.229, 6.936, 2.809], [2.032, 1.307, 5.843], [0.515, 2.306, 9.122], [9.725, 9.758, 5.303], [10.378, 7.158, 6.837], [7.636, 0.894, 3.024], [5.478, 0.969, 0.129], [4.287, 6.595, 1.391], [2.052, 4.477, 6.703], [0.991, 9.684, 8.51]], "O": [[1.74, 2.447, 0.192], [0.569, 4.276, 8.408], [3.349, 1.618, 4.234], [0.928, 8.926, 6.608], [0.111, 5.282, 6.106], [8.564, 3.779, 5.938], [1.846, 6.431, 7.685], [5.875, 7.556, 2.577], [6.516, 3.823, 8.804], [9.024, 2.855, 8.342], [1.11, 10.433, 4.63], [3.372, 7.053, 9.802], [0.766, 5.39, 3.227], [3.124, 2.726, 6.858], [2.579, 5.101, 0.977], [1.862, 9.383, 10.355], [5.73, 3.198, 6.053], [6.184, 2.52, 3.684], [8.899, 10.01, 3.569], [1.603, 1.027, 7.93], [3.075, 4.312, 9.079], [7.98, 5.19, 10.33], [7.865, 9.935, 8.195], [0.362, 6.366, 0.547], [2.747, 4.597, 4.807], [8.617, 5.666, 3.956], [4.794, 10.04, 9.441], [3.835, 3.39, 2.047], [5.879, 5.841, 5.051], [5.449, 8.673, 7.124], [3.516, 9.466, 3.39], [0.102, 7.759, 4.678], [1.391, 0.42, 2.021], [7.315, 1.281, 9.579], [8.857, 1.06, 1.301], [6.762, 10.172, 1.304], [5.869, 6.576, 8.428], [8.674, 8.229, 6.273], [3.382, 7.361, 5.574], [8.48, 6.932, 1.773], [4.308, 0.626, 1.646], [10.303, 8.014, 8.766], [9.13, 2.581, 3.334], [9.932, 3.228, 0.265], [4.062, 5.204, 6.877], [0.793, 2.93, 5.796], [6.541, 2.55, 1.127], [3.674, 0.034, 6.128], [7.406, 0.956, 5.421], [9.799, 8.926, 0.812], [3.047, 9.001, 8.183], [1.221, 3.101, 3.047], [5.314, 5.261, 0.426], [9.715, 0.628, 6.692], [10.165, 0.473, 9.558], [5.552, 1.131, 7.405], [5.93, 10.396, 3.716], [6.487, 4.817, 2.764], [1.324, 8.194, 2.546], [4.387, 2.411, 9.828], [4.261, 8.574, 1.057], [7.605, 8.157, 9.829], [3.621, 6.016, 3.152], [8.873, 6.074, 7.961]], "Zr": [[7.896, 1.264, 7.344], [5.275, 1.23, 5.208], [2.144, 8.618, 4.521], [4.75, 3.293, 7.9], [3.995, 7.127, 7.612], [8.005, 3.089, 10.294], [0.145, 2.052, 1.776], [9.126, 6.901, 10.274], [10.194, 3.981, 4.38], [7.267, 8.064, 7.768]]}}, "structure_relaxed_by_dft": {"cubic_cell_side_angstrom": 10.496, "positions_angstrom": {"Al": [[2.447, 4.517, 2.921], [6.364, 5.351, 9.575], [9.422, 4.406, 7.39], [3.244, 3.462, 0.27], [0.922, 9.357, 1.31], [5.547, 3.451, 2.242], [5.235, 9.329, 2.401], [4.1, 5.811, 4.897], [3.509, 8.877, 9.996], [3.013, 0.608, 2.81], [7.193, 6.398, 2.907], [4.485, 10.1, 7.628]], "Hf": [[6.939, 4.196, 4.77], [8.372, 10.068, 10.35], [1.745, 5.742, 9.698], [10.211, 6.933, 2.8], [2.016, 1.304, 5.835], [0.536, 2.303, 9.099], [9.7, 9.744, 5.277], [10.364, 7.15, 6.824], [7.611, 0.919, 3.002], [5.47, 0.962, 0.123], [4.288, 6.58, 1.382], [2.052, 4.467, 6.699], [0.983, 9.667, 8.492]], "O": [[1.746, 2.433, 0.2], [0.569, 4.277, 8.393], [3.335, 1.614, 4.227], [0.932, 8.911, 6.594], [0.109, 5.275, 6.095], [8.549, 3.758, 5.945], [1.844, 6.422, 7.677], [5.862, 7.539, 2.573], [6.521, 3.791, 8.778], [9.034, 2.848, 8.335], [1.097, 10.413, 4.62], [3.371, 7.032, 9.795], [0.766, 5.385, 3.224], [3.13, 2.715, 6.824], [2.56, 5.086, 0.976], [1.857, 9.367, 10.335], [5.734, 3.179, 6.039], [6.164, 2.519, 3.67], [8.896, 10.021, 3.53], [1.621, 1.025, 7.919], [3.052, 4.297, 9.044], [7.952, 5.167, 10.333], [7.86, 9.92, 8.175], [0.357, 6.371, 0.548], [2.744, 4.584, 4.798], [8.604, 5.658, 3.962], [4.782, 10.016, 9.415], [3.816, 3.379, 2.051], [5.877, 5.829, 5.036], [5.434, 8.653, 7.102], [3.513, 9.455, 3.388], [0.093, 7.756, 4.672], [1.387, 0.418, 2.022], [7.293, 1.278, 9.548], [8.824, 1.114, 1.264], [6.752, 10.158, 1.292], [5.867, 6.553, 8.425], [8.66, 8.223, 6.267], [3.379, 7.339, 5.571], [8.453, 6.92, 1.777], [4.303, 0.619, 1.648], [10.275, 8.011, 8.755], [9.087, 2.596, 3.329], [9.941, 3.253, 0.26], [4.065, 5.186, 6.863], [0.777, 2.925, 5.811], [6.526, 2.533, 1.134], [3.643, 0.009, 6.108], [7.408, 0.963, 5.399], [9.782, 8.919, 0.817], [3.033, 8.974, 8.165], [1.213, 3.089, 3.061], [5.273, 5.2, 0.41], [9.717, 0.611, 6.708], [10.156, 0.486, 9.552], [5.526, 1.116, 7.383], [5.928, 10.377, 3.708], [6.471, 4.814, 2.757], [1.334, 8.173, 2.542], [4.382, 2.415, 9.816], [4.258, 8.559, 1.051], [7.583, 8.151, 9.821], [3.606, 6.014, 3.145], [8.868, 6.058, 7.964]], "Zr": [[7.89, 1.282, 7.317], [5.257, 1.222, 5.19], [2.147, 8.603, 4.525], [4.741, 3.276, 7.883], [3.993, 7.108, 7.601], [8.009, 3.066, 10.292], [0.149, 2.056, 1.763], [9.091, 6.889, 10.266], [10.179, 3.978, 4.374], [7.25, 8.058, 7.751]]}}, "run_times": ["melt and quench on the learned potential PET-MAD-S 1.6 (with VASP's single points, to correct its pressure), 6 runs (96 to 104 atoms): 3,012 to 7,185 s each on 4 vCPUs (AMD EPYC, Intel Xeon).", "r²SCAN+rVV10 relaxation in VASP, 6 runs (96 to 104 atoms): 297 to 1,511 s each on 16 vCPUs (AMD EPYC, Intel Xeon).", "r²SCAN response to a field in VASP, 4 runs (96 to 101 atoms): 1,464 to 1,770 s each on 16 vCPUs (AMD EPYC).", "r²SCAN+rVV10 force constants in VASP, 4 runs (96 to 101 atoms): 452 to 807 s each on 16 vCPUs (AMD EPYC, Intel Xeon).", "r²SCAN+rVV10 elastic constants in VASP, 6 runs (96 to 104 atoms): 718 to 1,250 s each on 16 vCPUs (AMD EPYC).", "HSE06 levels in VASP, 4 runs (96 to 101 atoms): 173 to 317 s each on 16 vCPUs (AMD EPYC).", "r²SCAN optical spectrum in VASP, 4 runs (96 to 101 atoms): 500 to 770 s each on 16 vCPUs (AMD EPYC, Intel Xeon)."]}